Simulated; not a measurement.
{"title": "First ligand exchange, on hydroxylated anatase TiO₂(001), with 4.7 terminal OH per nm²: Ti(C₅Me₅)(OMe)₃ binds at O–H and loses OMe as MeOH", "sort": "first ligand exchange", "process": "Steps of this sort occur in a precursor's half-cycle of atomic layer deposition. These molecules and this surface are one of many combinations that were calculated for comparison, and need not be a working process.", "equation": "O–H* + Ti(C₅Me₅)(OMe)₃ → O–Ti(C₅Me₅)(OMe)₂* + MeOH", "notation": "A star marks what is bound to the surface. C₅Me₅ is pentamethylcyclopentadienyl and OMe is methoxo.", "surface": "hydroxylated anatase TiO₂(001), with 4.7 terminal OH per nm²", "molecules": ["Ti(C₅Me₅)(OMe)₃, trimethoxo(pentamethylcyclopentadienyl)titanium", "MeOH, methanol"], "series": [{"series": "on several surfaces: Ti(C₅Me₅)(OMe)₃ binds at X–H and loses OMe as MeOH", "what_changes": "the surface", "here": "hydroxylated anatase TiO₂(001), with 4.7 terminal OH per nm²"}, {"series": "on hydroxylated anatase TiO₂(001), with 4.7 terminal OH per nm²: a precursor of Ti binds at O–H and loses OMe as MeOH", "what_changes": "the rest of the precursor", "here": "Ti(C₅Me₅)(OMe)₃"}, {"series": "on hydroxylated anatase TiO₂(001), with 4.7 terminal OH per nm²: Ti(C₅Me₅)(OMe)₃ binds at O–H and loses L as HL", "what_changes": "which ligand L reacts", "here": "OMe"}, {"series": "on hydroxylated anatase TiO₂(001), with 4.7 terminal OH per nm²: Ti(C₅Me₅)(OMe)₃ loses one OMe after another, the first as it arrives from the gas", "what_changes": "the number of ligands already lost", "here": 0}], "method": {"slab": "The slab was cut from the bulk crystal, with 4 trilayers, of which the lowest 2 are held. Split water has opened every third row of its Ti–O–Ti bridges, at places that were sought with the learned potential PET-MAD and ranked in r²SCAN+rVV10. Its back has the same ending, which is held too. The cell has r²SCAN+rVV10's own lattice constants. The spacing of the opened rows is this cell's, and the slab leaves out the real clean face's reconstruction. One OH in six gives no hydrogen bond. For this record DFT relaxed all but the 63 held atoms of the slab's 126 (Ti₃₆H₁₂O₇₈), in a periodic cell of 11.33 by 11.33 Å at 90° (1.28 nm²) that is 32.5 Å high.", "dft": "Plane-wave PAW DFT in our DFT code, with a cutoff of 540 eV (around which the plane waves fade out), a 2×2 mesh of k-points shifted from Γ by 0.5 and 0.5 of a step, Gaussian smearing of 0.01 eV and a dipole correction. Each gas is one molecule in a box, at the same cutoff. Structures were converged on r²SCAN+rVV10's own forces, to 0.03 eV/Å unless a doubt says otherwise, by our optimiser, in which a learned potential only chooses the next point. Each energy is then a single point with a search for lower electronic states, magnetic ones included. The values in HSE06-D3(BJ), rev-vdW-DF2 and RPBE are such single points on r²SCAN+rVV10's structures, and not those methods' own minima or saddles. RPBE has no dispersion term, so can put a state that dispersion binds, as it does a large adsorbed molecule, far too high.", "search": "Paths were searched with the potential PET-MAD (PET-MAD-S 1.6, learned from r²SCAN without spin), with D3(BJ) added. From 26 choices of reacting atoms it relaxed 204 poses with the bonds half made, tried to climb from 32 of them to saddles, and drove the bonds from 20 other starts, and found 37 paths, repeats included. The choices were of these sorts: at an OH bonded to one Ti, with that group's own hydrogen; at an OH bonded to one Ti, with the proton of a neighbour, an OH bonded to one Ti; at an OH bonded to one Ti, with that group's own hydrogen, from a start that also touches an OH bonded to one Ti; at an OH bonded to one Ti, with that group's own hydrogen, from a start that also touches an O atom bonded to three Ti. A second learned potential made 185 further searches for saddles and relaxed 200 poses of the adsorbed gas. 6 of the lowest paths were then tried in DFT. The record gives one that runs downhill from the gas if there is one, and otherwise the lowest, preferring those without side reactions. Each saddle has a negative curvature in DFT, and was followed down on both sides. A lower path, or another reaction altogether, may exist. Any barrier between the gas and the path's start wasn't searched for in DFT.", "zero_point_terms": "They are harmonic, from the vibrations of 12 atoms at and around the reacting bonds, with all the others held. Each is for r²SCAN+rVV10's own states, and needn't suit a method whose value is between others. None is given for a value whose free molecule isn't wholly among those atoms.", "warnings": "The optimiser's points go through the program's interface for dynamics, which can warn of a trajectory's energy whenever the search jumps to an unrelated structure. A real change of electronic state at a given structure shows against its single point, and is then listed as a doubt."}, "known_errors": ["This sort of step missed our check against measurements. Against 4 measured apparent activation energies, of silanes with silica's OH and of water with Al–CH₃, with zero-point terms added, r²SCAN+rVV10 was off by 0.27 eV on average (31% of their mean size), and too low in 2. On the same structures the error was 0.26 eV (30%) in HSE06-D3(BJ), 0.28 eV (33%) in rev-vdW-DF2, 0.48 eV (56%) in RPBE. Of 5 differences over 0.3 eV between those cases, r²SCAN+rVV10 had the right sign in 3, and was off by 0.45 eV (55%) on average. One reference was measured in supercritical CO₂, and one is our slope through two measured rates. No barrier of a metal precursor, or on a nitride, was checked. As a rough test of energies, one molecule's ligand exchanges in r²SCAN+rVV10 released this share of a whole cycle's measured heat, which includes the film's condensation: 72% for Al₂O₃.", "In 97 random steps of this kind, searched with one potential, a second search with twice the tries found a path more than 0.1 eV lower, or one with no barrier, in 16, where barriers averaged 0.9 eV. Three slower ones hadn't ended, and neither search can find a mechanism that wasn't among its routes.", "On our structures, mostly of non-metals, VASP's single points repeated 133 of r²SCAN+rVV10's barriers to 0.008 eV on average (1% of their mean size), and 159 reaction energies to 0.012 eV (1%). A finer k-mesh moved such values by under 0.01 eV on average (under 1%), and by 0.17 eV at most.", "Energies are electronic ones, extrapolated to no smearing, with no zero-point, thermal or entropy terms and no spin–orbit coupling. They hold for this slab and coverage, and the slab's size wasn't varied for this case."], "doubts": ["Some of these results are doubtful; see the notes after them."], "reacting_bonds": {"site_and_mechanism": "at an OH bonded to one Ti, with the proton of a neighbour, an OH bonded to one Ti", "bonds_to_form": ["H120–O154", "Ti127–O118"], "bonds_to_break": ["O117–H120"], "bonds_free_to_break_or_stay": ["Ti127–O154"]}, "outcome": "One saddle was found on the path. The path's largest rise is from the adsorbed complex to the products apart.", "values": [{"quantity": "barrier", "definition": "The energy of the saddle less that of the adsorbed complex. The path itself starts 0.28 eV above the latter, and no barrier between those two was calculated.", "eV": {"r²SCAN+rVV10": 0.36, "HSE06-D3(BJ)": 0.54, "rev-vdW-DF2": 0.51, "RPBE": 1.04}, "agreement": "The slab's 3 methods with dispersion span 0.18 eV, or 50% of r²SCAN+rVV10's value.", "zero_point_term_to_add_eV": {"r²SCAN+rVV10": -0.05}}, {"quantity": "saddle's energy from the gas", "definition": "The energy of the saddle less that of the reactants apart. It's negative where the saddle lies below the gas's level.", "eV": {"r²SCAN+rVV10": -1.02, "HSE06-D3(BJ)": -1.0, "rev-vdW-DF2": -0.72, "RPBE": 1.02}, "agreement": "The slab's 3 methods with dispersion agree on the sign, and span 0.30 eV, or 29% of r²SCAN+rVV10's value. RPBE, without dispersion, has the opposite sign to r²SCAN+rVV10."}, {"quantity": "reverse barrier", "definition": "The energy of the saddle less that of the path's end.", "eV": {"r²SCAN+rVV10": 0.15, "HSE06-D3(BJ)": 0.14, "rev-vdW-DF2": 0.13, "RPBE": -0.03}, "agreement": "The slab's 3 methods with dispersion span 0.02 eV, or 13% of r²SCAN+rVV10's value.", "zero_point_term_to_add_eV": {"r²SCAN+rVV10": -0.1}}, {"quantity": "largest rise", "definition": "Each method's own largest rise from one state to a later one, between the reactants and the products, among the states that it calculated. In r²SCAN+rVV10 it's from the adsorbed complex to the products apart.", "eV": {"r²SCAN+rVV10": 0.85, "HSE06-D3(BJ)": 0.83, "rev-vdW-DF2": 0.85, "RPBE": 1.07}, "agreement": "The slab's 3 methods with dispersion span 0.02 eV, or 2% of r²SCAN+rVV10's value.", "zero_point_term_to_add_eV": {"r²SCAN+rVV10": -0.03}}, {"quantity": "adsorption energy", "definition": "The energy of the adsorbed complex less that of the reactants apart. It's negative where the gas binds, before it reacts. Only places near the reacting sites were searched.", "eV": {"r²SCAN+rVV10": -1.38, "HSE06-D3(BJ)": -1.54, "rev-vdW-DF2": -1.22, "RPBE": -0.02}, "agreement": "The slab's 3 methods with dispersion agree on the sign, and span 0.32 eV, or 23% of r²SCAN+rVV10's value."}, {"quantity": "reaction energy", "definition": "The energy of the products apart less that of the reactants apart. It's negative where the step releases energy. The surface after was relaxed from this path's end, and may not be in its lowest form.", "eV": {"r²SCAN+rVV10": -0.53, "HSE06-D3(BJ)": -0.71, "rev-vdW-DF2": -0.37, "RPBE": 0.76}, "agreement": "The slab's 3 methods with dispersion agree on the sign, and span 0.34 eV, or 64% of r²SCAN+rVV10's value. RPBE, without dispersion, has the opposite sign to r²SCAN+rVV10."}, {"quantity": "reaction energy to the lowest product found", "definition": "The same equation's energy, to the lowest product of a separate search over sites and conformers, which a learned potential proposed and DFT relaxed. No path to that product was calculated. This case's series take this value. Its route or site, before it relaxed: at an OH bonded to one Ti, with that group's own hydrogen. In it O119 is bonded to Ti108 and Ti127; Ti127 is bonded to O164, O154, O119, C134, C130, C136, C129 and C132.", "eV": {"r²SCAN+rVV10": -1.02, "HSE06-D3(BJ)": -1.2, "rev-vdW-DF2": -0.8, "RPBE": 0.35}, "agreement": "The slab's 3 methods with dispersion agree on the sign, and span 0.40 eV, or 39% of r²SCAN+rVV10's value. RPBE, without dispersion, has the opposite sign to r²SCAN+rVV10."}, {"quantity": "reaction energy before anything leaves", "definition": "The energy of the path's end less that of the reactants apart.", "eV": {"r²SCAN+rVV10": -1.17, "HSE06-D3(BJ)": -1.15, "rev-vdW-DF2": -0.84, "RPBE": 1.06}, "agreement": "The slab's 3 methods with dispersion agree on the sign, and span 0.33 eV, or 28% of r²SCAN+rVV10's value. RPBE, without dispersion, has the opposite sign to r²SCAN+rVV10."}, {"quantity": "desorption energy of what leaves", "definition": "The energy of the products apart less that of the path's end. It includes the surface's relaxation afterwards, and no barrier to it was searched for.", "eV": {"r²SCAN+rVV10": 0.64, "HSE06-D3(BJ)": 0.44, "rev-vdW-DF2": 0.47, "RPBE": -0.3}, "agreement": "The slab's 3 methods with dispersion agree on the sign, and span 0.20 eV, or 31% of r²SCAN+rVV10's value. RPBE, without dispersion, has the opposite sign to r²SCAN+rVV10.", "zero_point_term_to_add_eV": {"r²SCAN+rVV10": -0.08}}], "notes": ["Where two minima follow each other on the path, the saddle between them wasn't located. They can differ in conformation or in bonding.", "No rate is given, since the barrier or the vibrations that were calculated don't support one."], "states": {"about": "All of these are r²SCAN+rVV10's, unless a key names another method. An atom's number is its place in the cell, and a bonded neighbour is any atom within about 1.3 times the sum of the covalent radii, which at a saddle can be a mere contact. Energies count from the surface before the step, with any arriving gas far away. An imaginary wavenumber is from DFT's curvature along a direction that the optimiser's model gave, so its size is a lower limit. Stiff vibrations are the harmonic ones above 1300 cm⁻¹, of the atoms around the reacting bonds alone. A slab's gap and edges are those of the whole thin slab at its k-points, surface states and underside included, so they aren't the material's own. Those points omit Γ, so they can overstate even the slab's gap, and serve only to compare states. Where a molecule has no bound empty level, its LUMO is a state of its box. The dipole is the whole cell's, and is positive where its positive end is on top.", "in_order": [{"state": "the surface before the step", "is": "a minimum", "lengths_Å": {"O117–H120": 1.0}, "stiff_vibrations_per_cm": [2970, 3619], "bonded_neighbours_Å": {"O117": "H120 1.00, Ti107 1.77", "O118": "H125 0.97, Ti104 1.84", "H120": "O117 1.00"}, "bader_charges_e": {"O117": -1.17, "O118": -1.18, "H120": 0.66}, "gap_eV": {"r²SCAN+rVV10": 3.1, "HSE06-D3(BJ)": 4.25}, "band_edges_from_the_vacuum_eV": {"r²SCAN+rVV10": {"highest_filled": -8.0, "lowest_empty": -4.9}, "HSE06-D3(BJ)": {"highest_filled": -8.79, "lowest_empty": -4.54}}, "dipole_e_Å": 0.01}, {"state": "the arriving gas", "is": "a molecule of TiC₁₃H₂₄O₃", "lengths_Å": {"Ti127–O154": 1.83}, "stiff_vibrations_per_cm": [1467, 1485, 1488, 2964, 3018, 3032], "bonded_neighbours_Å": {"Ti127": "O159 1.81, O154 1.83, O164 1.85, C134 2.36, C132 2.38, C130 2.39, C136 2.39, C129 2.41", "O154": "C153 1.40, Ti127 1.83"}, "bader_charges_e": {"Ti127": 2.12, "O154": -1.16}, "homo_lumo_gap_eV": {"r²SCAN+rVV10": 3.82, "HSE06-D3(BJ)": 4.84}}, {"state": "the adsorbed complex", "is": "a minimum off the path, the lowest that was found with the gas whole, which may lie at another site", "energy_eV": -1.38, "lengths_Å": {"Ti127–O154": 1.86, "O159–H125": 1.65, "O154–H126": 1.7}, "stiff_vibrations_per_cm": [1470, 1488, 1490, 2990, 3057, 3060, 3077, 3104], "bonded_neighbours_Å": {"H125": "O118 1.00", "H126": "O123 1.00", "Ti127": "O159 1.84, O164 1.84, O154 1.86, C132 2.35, C130 2.36, C134 2.36, C129 2.39, C136 2.40", "O154": "C153 1.42, Ti127 1.86", "O159": "C158 1.41, Ti127 1.84"}, "bader_charges_e": {"H125": 0.64, "H126": 0.65, "Ti127": 2.11, "O154": -1.16, "O159": -1.18, "sum over the atoms from the gas": 0.09}, "gap_eV": {"r²SCAN+rVV10": 1.53, "HSE06-D3(BJ)": 2.4}, "dipole_e_Å": 0.72}, {"state": "the path's start", "is": "a minimum", "energy_eV": -1.1, "lengths_Å": {"H120–O154": 1.54, "Ti127–O118": 3.68, "O117–H120": 1.02, "Ti127–O154": 1.89}}, {"state": "intermediate 1", "is": "a minimum", "energy_eV": -1.09, "lengths_Å": {"H120–O154": 1.57, "Ti127–O118": 3.66, "O117–H120": 1.02, "Ti127–O154": 1.88}}, {"state": "the saddle", "is": "a saddle", "energy_eV": -1.02, "lengths_Å": {"H120–O154": 1.35, "Ti127–O118": 2.62, "O117–H120": 1.1, "Ti127–O154": 1.95}, "angles_deg": {"O117–H120–O154": 170, "Ti127–O154–H120": 114, "O154–Ti127–O118": 73}, "imaginary_wavenumber_per_cm": 59, "bonded_neighbours_Å": {"O117": "H120 1.10, Ti107 1.78", "O118": "H125 0.99, Ti104 1.82", "H120": "O117 1.10", "Ti127": "O159 1.81, O164 1.86, O154 1.95, C136 2.37, C134 2.39, C129 2.41, C132 2.43, C130 2.45", "O154": "C153 1.42, Ti127 1.95"}, "bader_charges_e": {"O117": -1.19, "O118": -1.18, "H120": 0.65, "Ti127": 2.12, "O154": -1.18}, "gap_eV": {"r²SCAN+rVV10": 1.06, "HSE06-D3(BJ)": 1.9}, "dipole_e_Å": 0.46}, {"state": "the path's end", "is": "a minimum", "energy_eV": -1.17, "lengths_Å": {"H120–O154": 1.01, "Ti127–O118": 2.25, "O117–H120": 1.58, "Ti127–O154": 2.11}, "bonded_neighbours_Å": {"O117": "Ti107 1.72", "O118": "H125 0.99, Ti104 1.89, Ti127 2.25", "H120": "O154 1.01", "Ti127": "O159 1.80, O164 1.87, O154 2.11, O118 2.25, C136 2.34, C134 2.35, C129 2.43, C132 2.43, C130 2.46", "O154": "H120 1.01, C153 1.44, Ti127 2.11"}, "bader_charges_e": {"O117": -1.12, "O118": -1.23, "H120": 0.65, "Ti127": 2.11, "O154": -1.2}, "gap_eV": {"r²SCAN+rVV10": 1.41, "HSE06-D3(BJ)": 2.27}, "dipole_e_Å": 0.7}, {"state": "the surface after the step", "is": "a minimum", "lengths_Å": {"Ti127–O118": 2.02}, "stiff_vibrations_per_cm": [2709], "bonded_neighbours_Å": {"O117": "Ti107 1.69", "O118": "H125 1.02, Ti104 1.93, Ti127 2.02", "Ti127": "O164 1.77, O159 1.79, O118 2.02, C129 2.34, C130 2.36, C136 2.37, C132 2.38, C134 2.38"}, "bader_charges_e": {"O117": -1.05, "O118": -1.26, "Ti127": 2.11}, "gap_eV": {"r²SCAN+rVV10": 1.77, "HSE06-D3(BJ)": 2.66}, "band_edges_from_the_vacuum_eV": {"r²SCAN+rVV10": {"highest_filled": -5.37, "lowest_empty": -3.59}, "HSE06-D3(BJ)": {"highest_filled": -5.87, "lowest_empty": -3.22}}, "dipole_e_Å": 0.93}, {"state": "the leaving gas", "is": "a molecule of CH₄O", "lengths_Å": {"H120–O154": 0.96}, "stiff_vibrations_per_cm": [1376, 1475, 1495, 1508, 2989, 3037, 3113, 3832], "bonded_neighbours_Å": {"H120": "O154 0.96", "O154": "H120 0.96, C153 1.42"}, "bader_charges_e": {"H120": 0.56, "O154": -1.11}, "homo_lumo_gap_eV": {"r²SCAN+rVV10": 6.43, "HSE06-D3(BJ)": 7.07}}]}, "structures": {"about": "Positions in Å of the reacting groups and the atoms that hold them, with the vacuum along +z. The slab is periodic in its plane, so two bonded atoms may be printed a cell apart. The minima and saddles are r²SCAN+rVV10's.", "the path's start": "Ti104 7.54 1.44 15.54; Ti107 3.78 1.38 15.53; O117 3.75 2.42 17.01; O118 7.45 2.46 16.97; H120 4.36 2.34 17.83; H125 7.50 3.45 17.03; Ti127 5.94 1.07 20.03; C128 6.35 0.36 23.36; C129 7.05 0.86 22.14; C130 7.15 2.22 21.75; C131 6.59 3.37 22.51; C132 7.93 2.28 20.57; C133 8.35 3.54 19.87; C134 8.32 0.95 20.23; C135 9.20 0.53 19.09; C136 7.77 0.07 21.21; C137 7.96 -1.40 21.28; H138 6.94 0.56 24.26; H139 6.17 -0.71 23.30; H140 5.38 0.84 23.47; H141 5.56 3.19 22.84; H142 6.60 4.29 21.92; H143 7.18 3.55 23.42; H144 9.06 3.32 19.07; H145 8.84 4.21 20.57; H146 7.51 4.07 19.43; H147 9.36 1.35 18.39; H148 10.17 0.20 19.46; H149 8.76 -0.29 18.52; H150 8.59 -1.67 22.13; H151 8.45 -1.79 20.38; H152 7.02 -1.94 21.40; C153 4.58 3.67 19.79; O154 5.14 2.54 19.15; H155 5.31 4.48 19.84; H156 4.25 3.42 20.81; H157 3.72 4.03 19.22; C158 6.01 -1.60 18.52; O159 5.86 -0.25 18.82; H160 7.06 -1.88 18.42; H161 5.50 -1.83 17.58; H162 5.56 -2.23 19.30; C163 3.25 0.42 20.53; O164 4.51 0.67 21.12; H165 2.80 1.35 20.16; H166 2.58 -0.02 21.27; H167 3.34 -0.27 19.68", "the saddle": "Ti104 7.54 1.44 15.58; Ti107 3.78 1.39 15.53; O117 3.70 2.48 16.94; O118 7.33 2.28 17.18; H120 4.42 2.59 17.76; H125 7.35 3.27 17.18; Ti127 6.31 1.46 19.45; C128 6.19 1.75 22.89; C129 7.10 1.75 21.71; C130 7.57 2.88 21.00; C131 7.28 4.32 21.29; C132 8.48 2.42 20.01; C133 9.36 3.28 19.17; C134 8.56 1.00 20.10; C135 9.43 0.15 19.23; C136 7.71 0.59 21.15; C137 7.48 -0.80 21.65; H138 6.75 1.55 23.81; H139 5.43 0.97 22.78; H140 5.68 2.70 23.01; H141 6.36 4.44 21.85; H142 7.20 4.90 20.37; H143 8.09 4.76 21.88; H144 9.54 2.85 18.19; H145 10.34 3.39 19.65; H146 8.95 4.28 19.06; H147 9.16 0.23 18.17; H148 10.48 0.47 19.31; H149 9.38 -0.90 19.51; H150 7.93 -0.93 22.64; H151 7.91 -1.55 20.99; H152 6.41 -1.01 21.75; C153 4.41 3.75 19.67; O154 5.19 2.92 18.81; H155 4.83 4.76 19.70; H156 4.37 3.33 20.68; H157 3.39 3.83 19.27; C158 6.20 -1.36 18.50; O159 6.28 0.03 18.36; H160 7.20 -1.80 18.53; H161 5.66 -1.79 17.64; H162 5.66 -1.64 19.41; C163 3.68 0.47 19.88; O164 4.90 0.81 20.49; H165 3.06 1.37 19.73; H166 3.13 -0.21 20.54; H167 3.81 0.00 18.90", "the path's end": "Ti104 7.55 1.43 15.57; Ti107 3.77 1.39 15.54; O117 3.61 2.50 16.84; O118 7.27 2.20 17.28; H120 4.71 2.85 17.92; H125 7.31 3.19 17.24; Ti127 6.49 1.47 19.27; C128 6.18 2.11 22.66; C129 7.16 1.99 21.54; C130 7.69 3.04 20.75; C131 7.42 4.50 20.85; C132 8.64 2.46 19.86; C133 9.57 3.20 18.98; C134 8.66 1.05 20.07; C135 9.54 0.11 19.31; C136 7.74 0.76 21.11; C137 7.45 -0.56 21.73; H138 6.65 1.80 23.60; H139 5.32 1.47 22.48; H140 5.83 3.13 22.78; H141 6.56 4.71 21.49; H142 7.24 4.95 19.87; H143 8.28 5.02 21.29; H144 9.59 2.80 17.96; H145 10.60 3.12 19.36; H146 9.33 4.26 18.93; H147 9.36 0.16 18.24; H148 10.59 0.35 19.47; H149 9.38 -0.92 19.62; H150 7.89 -0.63 22.73; H151 7.85 -1.38 21.13; H152 6.37 -0.72 21.83; C153 4.41 3.81 19.63; O154 5.27 3.11 18.72; H155 4.70 4.85 19.67; H156 4.49 3.34 20.61; H157 3.38 3.74 19.28; C158 6.31 -1.46 18.58; O159 6.50 -0.09 18.39; H160 7.27 -1.98 18.65; H161 5.75 -1.88 17.74; H162 5.74 -1.65 19.50; C163 3.81 0.51 19.66; O164 5.01 0.94 20.27; H165 3.13 1.36 19.50; H166 3.31 -0.20 20.32; H167 3.98 0.04 18.69"}, "notes_on_the_results": {"doubts": ["Another proposed path, which might be lower, came to nothing in DFT. The path has a hump, at which no saddle was found."]}, "run_times": ["search for the step's paths with the learned potential PET-MAD and D3(BJ) (167 atoms): 13,800 s on 16 vCPUs (AMD EPYC).", "first guesses at the step's saddles with the learned potential PET-MAD and D3(BJ) (167 atoms): 1,075 s on 16 vCPUs (AMD EPYC).", "searches for saddles and their ends with a learned potential, and not DFT, 3 runs (167 atoms): 28 to 420 s each on one shared H100.", "turning groups about their bonds, with no energies: 4 s on 4 vCPUs (Intel Xeon).", "relaxations with a learned potential, and not DFT, 2 runs (161 to 167 atoms): 31 to 72 s each on one shared H100.", "checks of the proposed structures with the learned potential PET-MAD and D3(BJ), 2 runs (167 atoms): 102 to 664 s each on 8 vCPUs (AMD EPYC, Intel Xeon).", "r²SCAN+rVV10 relaxation in our DFT code, with the learned potential PET-MAD choosing the steps, 11 runs (126 to 167 atoms): 84 to 809 s each on 16 vCPUs (AMD EPYC, Intel Xeon).", "r²SCAN+rVV10 single point in our DFT code, with a search for lower electronic states, 15 runs (126 to 167 atoms): 267 to 1,311 s each on 16 vCPUs (AMD EPYC, Intel Xeon).", "r²SCAN+rVV10 relaxation of a molecule in our DFT code, with the learned potential PET-MAD choosing the steps (41 atoms): 80 s on 16 vCPUs (AMD EPYC).", "r²SCAN+rVV10 single point of a molecule in our DFT code, with a search for lower electronic states (41 atoms): 63 s on 16 vCPUs (AMD EPYC).", "r²SCAN+rVV10 search for saddles and their ends in our DFT code, with the learned potential PET-MAD choosing the steps (167 atoms): 18,948 s on 16 vCPUs (AMD EPYC).", "search for the lowest product with the learned potential PET-MAD and D3(BJ) (167 atoms): 1,322 s on 16 vCPUs (AMD EPYC).", "r²SCAN+rVV10 relaxation of a molecule in our DFT code, with the learned potential PET-MAD choosing the steps, 2 runs (6 atoms): 15 to 27 s each on 8 vCPUs (AMD EPYC).", "r²SCAN+rVV10 single point of a molecule in our DFT code, with a search for lower electronic states, 2 runs (6 atoms): 22 to 28 s each on 8 vCPUs (AMD EPYC, AMD EPYC 9755).", "rev-vdW-DF2 single point in our DFT code, with a search for lower electronic states, 2 runs (126 to 161 atoms): 136 to 326 s each on 16 vCPUs (AMD EPYC, AMD EPYC 9755).", "RPBE single point in our DFT code, with a search for lower electronic states, 2 runs (126 to 161 atoms): 183 to 291 s each on 16 vCPUs (AMD EPYC, AMD EPYC 9755).", "HSE06-D3(BJ) single point in our DFT code, with a search for lower electronic states (161 atoms): 41 s on one H100.", "ωB97M-V single point in our DFT code, with a search for lower electronic states (161 atoms): 143 s on one H100.", "rev-vdW-DF2 single point of a molecule in our DFT code, with a search for lower electronic states (41 atoms): 60 s on 16 vCPUs (Intel Xeon).", "RPBE single point of a molecule in our DFT code, with a search for lower electronic states (41 atoms): 16 s on 16 vCPUs (AMD EPYC).", "HSE06-D3(BJ) single point of a molecule in our DFT code, with a search for lower electronic states (41 atoms): 23 s on one H100.", "rev-vdW-DF2 single point of a molecule in our DFT code, with a search for lower electronic states (6 atoms): 23 s on 8 vCPUs (Intel Xeon).", "RPBE single point of a molecule in our DFT code, with a search for lower electronic states (6 atoms): 14 s on 8 vCPUs (Intel Xeon).", "HSE06-D3(BJ) single point of a molecule in our DFT code, with a search for lower electronic states (6 atoms): 24 s on 8 vCPUs (Intel Xeon).", "HSE06-D3(BJ) single point in our DFT code, with a search for lower electronic states (126 atoms): 34 s on one H200.", "rev-vdW-DF2 single points on 4 structures in our DFT code, with a search for lower electronic states (167 atoms): 1,566 s on 16 vCPUs (AMD EPYC 9755).", "RPBE single points on 4 structures in our DFT code, with a search for lower electronic states (167 atoms): 972 s on 16 vCPUs (Intel Xeon 6975P-C).", "HSE06-D3(BJ) single points on 4 structures in our DFT code, with a search for lower electronic states (167 atoms): 161 s on one H100.", "r²SCAN+rVV10 force constants by finite differences in our DFT code, 6 runs (41 to 167 atoms): 483 to 3,862 s each on 16 vCPUs (AMD EPYC, Intel Xeon, Intel Xeon 6975P-C).", "r²SCAN+rVV10 force constants by finite differences in our DFT code (6 atoms): 142 s on 8 vCPUs (Intel Xeon)."]}